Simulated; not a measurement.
{"stack_from_the_bottom_up": "NiAl(110) | 4 atomic planes of Mo2N(001) | NiAl(110)", "subject": "The electrical resistance and the adhesion of a thin crystalline layer between two conductors, as at the floor of a via in a chip's wiring.", "series": ["Conductors on both sides of 4 atomic planes of Mo2N(001) (what changes is the conductor, and with it the match of the lattices)", "Liners between two crystals of NiAl(110) (what changes is the liner, which is one sheet, a film of about 1 nm, or a few such films)"], "method": {"structure": "Plane-wave PAW r²SCAN in our DFT code, at 0 K, with a smooth cutoff centred on 510 eV and no spin–orbit coupling. The slab has 84 atoms and 35 Å², with vacuum beyond it and a dipole correction. Its crystals share one plane lattice, at which each bulk was relaxed along the normal. Each lead's outer planes keep that bulk's spacing, and the upper ones move as one block. The rest was relaxed with 24 k-points in the plane and 0.2 eV of Gaussian smearing, without spin.", "search": "The learned potentials PET-MAD-XS and PET-MAD proposed forms, in 360 relaxations and short anneals. Those varied each crystal's translation and twin, and the number of each lead's atoms at its face (by whole formula units), which come from or go to its bulk. 2 of 2 independent searches ended within 0.01 J/m² of PET-MAD's lowest. r²SCAN relaxed 6 forms, and the lowest that kept both leads' crystals whole is given, whose start PET-MAD had put 0.03 J/m² over its own. The faces, their terminations and orientation, and the repeat were chosen, and not searched. The interfaces were kept sharp, so mixing and reaction weren't tried.", "resistance": "Landauer transmission at zero bias between two semi-infinite perfect crystals, from plane-wave PAW DFT in our DFT code, in r²SCAN, PBEsol and LAK (the meta-GGA of Lebeda, Aschebrock and Kümmel), all on one structure. The junction's potential comes from a slab of 144 atoms, with about 15 Å or more of each crystal, k-points that span 38 Å or more, a Gaussian smearing of 0.1 eV and no search for lower electronic states. Each crystal's potential comes from a bulk run of its own. The plane waves fade out smoothly around 510 eV in r²SCAN, 480 eV in PBEsol and 570 eV in LAK. The conductance per area, G, is averaged over the electrons' energies at 300 K, with the atoms at rest, and is summed over 134 inequivalent k-points in r²SCAN, on a fixed mesh of 22×12. With G₁ and G₂ the perfect crystals' ballistic conductances, the specific resistance is 1/G − (1/G₁ + 1/G₂)/2, a formula that takes the arriving electrons' directions to be randomised. 1 fΩ m² is 10⁻¹⁵ Ω m².", "adhesion": "The work of adhesion parts two materials. A bare lead is left with a perfect, pure face, for which any atoms come from or go to its bulk, and a film stays on its other side. The stack has the same layers from both ends, so only its upper side was parted. Each half keeps the stack's plane lattice, and was shaken and relaxed by r²SCAN, with no search for reconstructions. The energies are single points with 48 k-points and 0.15 eV of smearing, extrapolated to none, each with a search for lower electronic states, which tries other magnetic orders in r²SCAN only. PBEsol and RPBE use r²SCAN's structures, scaled evenly to their own mean volume of the two leads."}, "checks_and_errors": {"resistance": "This method missed its lab check. On sharp joins of 27 pairs of elemental metals, the main method differed from the resistances measured in cold, mostly sputtered multilayers by a factor of 1.8 on average, with 16 too high, and several off by over threefold. A magnet counted by a quarter of the sum of its two spins' resistances. Without the 4 pairs that mix most in those samples the mean factor was 1.6. Where two pairs' measurements differ by over 75%, it ordered them rightly 83% of the time. Through a layer of h-BN it was many orders of magnitude under the one measurement, whose transferred sheet may not have been in clean contact. We found no usable measurement for a conducting liner, a residue or a compound's join. As a second code, SIESTA with TBtrans repeated 88 of our smaller junctions in PBEsol, on the same structures and by the same formula. Of those, 53 had a liner or residue, and 81 were drawn at random. It gave no result on 2 more. It hadn't finished 2 more. Our DFT code's whole resistance differed from SIESTA's by a median 1.9%, and by at most 17%.", "adhesion": "Works of adhesion missed our lab check, on 12 similar pairs, nearly all with Cu. Clean cells at 0 K differed from the measurements, most of which were made hot, by 99% of their size on average (10 too high).", "our_tests_of_these_stacks": "In 12 stacks, longer leads with refined k-points moved the resistance by under 4%, but by 9% through graphene. In eight, denser k-points moved the work by under 1%. Relaxing 4 Å more of each lead moved the work by up to 3%, and the resistance by up to 4% in six joins and by 5, 9 and 21% through three crystalline films. In 11 such stacks drawn at random, a search of twice the effort from another seed found a form over 0.01 J/m² lower once, by 0.08 J/m². The match matters more: Mo(001) | TiN(001) | Mo(001) had about three times the resistance and twice the adhesion with Mo[100] along TiN[110], atom for atom, as with their cube axes aligned, at 8:9 cells. ", "limits": "The film has no vacancies or grain boundaries, and its atoms are at rest, so it lacks a real film's own resistivity, and its resistance needn't rise with its thickness. A real liner is often amorphous, off its formula or oxidised. A small repeat has no widely spaced misfit dislocations, and fixes the crystals' orientation and strain."}, "layers_in_r²SCAN": {"lower NiAl": {"crystal": "CsCl type", "surface_cells": 3, "principal_strains_in_the_plane_percent": [1.7, -0.3], "strain_along_the_normal_percent": -0.1}, "Mo2N": {"crystal": "fcc metal with ordered N in half of its octahedral holes", "surface_cells": 2, "principal_strains_in_the_plane_percent": [0.6, -3.2], "height_from_its_lowest_atom_to_its_highest_A": 6.31, "mean_and_largest_distance_of_an_atom_from_its_crystal's_site_A": [0.06, 0.14], "least_angle_between_its_closest_rows_of_metal_atoms_and_those_of_the_crystal_below_deg": 11}, "upper NiAl": {"crystal": "CsCl type", "surface_cells": 3, "principal_strains_in_the_plane_percent": [1.7, -0.3], "strain_along_the_normal_percent": -0.1, "least_angle_between_its_closest_rows_of_metal_atoms_and_those_of_the_crystal_below_deg": 11}, "atoms_added_to_the_lower_and_the_upper_lead's_perfect_face": [0, 0]}, "resistance": {"by_method": {"r²SCAN": {"specific_resistance_fOhm_m2": 3.28, "conductance_per_fOhm_m2": 0.235, "perfect_crystal's_ballistic_conductance_per_fOhm_m2": 1.02, "percent_of_channels_reflected": 77.0, "change_in_the_resistance_on_every_other_k_point_percent": -3.2}, "PBEsol": {"specific_resistance_fOhm_m2": 3.04, "conductance_per_fOhm_m2": 0.2491, "perfect_crystal's_ballistic_conductance_per_fOhm_m2": 1.03, "percent_of_channels_reflected": 75.7, "change_in_the_resistance_on_every_other_k_point_percent": 0.4}, "LAK": {"specific_resistance_fOhm_m2": 3.49, "conductance_per_fOhm_m2": 0.2239, "perfect_crystal's_ballistic_conductance_per_fOhm_m2": 1.02, "percent_of_channels_reflected": 78.1, "change_in_the_resistance_on_every_other_k_point_percent": -3.7}}, "range_across_methods_as_percent_of_their_mean": 13.8, "what_it_adds_to_a_via_of_10_by_10_nm_in_r²SCAN_ohm": 32.8}, "adhesion": {"Mo2N | upper NiAl": {"work_of_adhesion_J_m2": {"r²SCAN": 2.32, "PBEsol": 2.58, "RPBE": 1.86}, "work_functions_of_the_parted_faces_in_r²SCAN_eV": {"lower half": 3.55, "upper half": 4.84}}}, "other_low_forms": [{"r²SCAN_energy_over_the_given_form_J_m2": 0.04, "r²SCAN_specific_resistance_fOhm_m2": 3.61}], "with_copper_for_comparison": {"Cu(111) | 4 atomic planes of Mo2N(001) | Cu(111)": {"specific_resistance_fOhm_m2": {"r²SCAN": 2.49, "PBEsol": 2.43, "LAK": 2.53}, "work_of_adhesion_J_m2": {"r²SCAN": 2.37, "PBEsol": 2.6, "RPBE": 1.74}}}, "bonds_and_charges_in_r²SCAN": {"lower NiAl | Mo2N": {"spacing_of_the_two_first_layers_A": 2.34, "their_ranges_of_heights_A": [0.44, 0.19], "pairs_of_the_two_materials": {"Al-N": {"shortest_A": 2.07, "within_2.3_A": {"per_nm2": 2.8, "mean_A": 2.07}}, "Al-Mo": {"shortest_A": 2.66, "within_3.19_A": {"per_nm2": 17.0, "mean_A": 2.92}}, "Ni-N": {"shortest_A": 3.26}, "Ni-Mo": {"shortest_A": 2.58, "within_3.3_A": {"per_nm2": 19.8, "mean_A": 2.88}}}, "atoms_at_the_interface": {"lower NiAl": {"Ni": {"atoms": 3, "mean_bader_charge_e": -1.5}, "Al": {"atoms": 3, "mean_bader_charge_e": 1.72}}, "Mo2N": {"Mo": {"atoms": 4, "mean_bader_charge_e": 0.72}, "N": {"atoms": 2, "mean_bader_charge_e": -1.65}}}}, "Mo2N | upper NiAl": {"spacing_of_the_two_first_layers_A": 2.34, "their_ranges_of_heights_A": [0.19, 0.44], "pairs_of_the_two_materials": {"N-Al": {"shortest_A": 2.07, "within_2.3_A": {"per_nm2": 2.8, "mean_A": 2.07}}, "N-Ni": {"shortest_A": 3.26}, "Mo-Al": {"shortest_A": 2.66, "within_3.19_A": {"per_nm2": 17.0, "mean_A": 2.92}}, "Mo-Ni": {"shortest_A": 2.58, "within_3.3_A": {"per_nm2": 19.8, "mean_A": 2.88}}}, "atoms_at_the_interface": {"Mo2N": {"Mo": {"atoms": 4, "mean_bader_charge_e": 0.72}, "N": {"atoms": 2, "mean_bader_charge_e": -1.65}}, "upper NiAl": {"Ni": {"atoms": 3, "mean_bader_charge_e": -1.5}, "Al": {"atoms": 3, "mean_bader_charge_e": 1.72}}}}, "the leads' deeper relaxed planes": {"lower NiAl": {"Ni": {"atoms": 6, "mean_bader_charge_e": -1.92}, "Al": {"atoms": 6, "mean_bader_charge_e": 1.88}}, "upper NiAl": {"Ni": {"atoms": 6, "mean_bader_charge_e": -1.92}, "Al": {"atoms": 6, "mean_bader_charge_e": 1.88}}}, "net_bader_charge_e_per_nm2": {"lower NiAl": 1.2, "Mo2N": -2.5, "upper NiAl": 1.2}}, "structure": {"about": "The relaxed slab. Its first 12 atoms and its next 12 are perfect crystal, which the lower and the upper lead continue.", "cell_A": [[4.1182, 0.0, 0.0], [0.0, 8.5639, 0.0], [0.0, 0.0, 40.0]], "atoms_A": [["Al", 2.03, 1.422, 8.522], ["Al", 2.03, 7.131, 8.522], ["Al", 2.03, 4.276, 8.522], ["Ni", 4.089, 2.849, 8.522], ["Ni", 4.089, -0.006, 8.522], ["Ni", 4.089, 5.704, 8.522], ["Al", 4.089, 1.422, 6.5], ["Al", 4.089, 7.131, 6.5], ["Al", 4.089, 4.276, 6.5], ["Ni", 2.03, 2.849, 6.5], ["Ni", 2.03, -0.006, 6.5], ["Ni", 2.03, 5.704, 6.5], ["Ni", 2.032, 2.823, 31.437], ["Ni", 2.032, 8.532, 31.437], ["Ni", 2.032, 5.678, 31.437], ["Al", 4.091, 1.396, 31.437], ["Al", 4.091, 7.105, 31.437], ["Al", 4.091, 4.25, 31.437], ["Ni", 4.091, 2.823, 33.459], ["Ni", 4.091, 8.532, 33.459], ["Ni", 4.091, 5.678, 33.459], ["Al", 2.032, 1.396, 33.459], ["Al", 2.032, 7.105, 33.459], ["Al", 2.032, 4.25, 33.459], ["Mo", 4.083, 2.175, 16.97], ["Mo", 4.083, 6.355, 16.972], ["N", 4.094, 4.265, 16.825], ["N", 4.085, 8.546, 16.924], ["Mo", 2.034, 4.263, 17.016], ["Mo", 2.028, 8.539, 16.949], ["Mo", 2.027, 2.072, 18.745], ["Mo", 2.026, 6.455, 18.748], ["N", 4.087, 2.116, 19.083], ["N", 4.087, 6.395, 19.084], ["Mo", 4.089, 4.254, 18.914], ["Mo", 4.088, 8.537, 18.977], ["Mo", 2.026, 4.257, 21.045], ["Mo", 2.027, 8.54, 20.982], ["N", 2.028, 6.397, 20.876], ["N", 2.028, 2.118, 20.875], ["Mo", 4.088, 6.441, 21.213], ["Mo", 4.088, 2.058, 21.213], ["Mo", 4.082, 4.252, 22.943], ["Mo", 4.087, 8.534, 23.011], ["N", 2.022, 4.25, 23.134], ["N", 2.029, 8.533, 23.035], ["Mo", 2.031, 6.34, 22.989], ["Mo", 2.032, 2.16, 22.988], ["Ni", 4.061, 2.656, 25.155], ["Ni", 4.057, 8.532, 25.593], ["Ni", 4.06, 5.845, 25.155], ["Al", 1.999, 1.337, 25.515], ["Al", 1.999, 7.163, 25.515], ["Al", 2.005, 4.25, 25.208], ["Ni", 1.995, 2.899, 27.376], ["Ni", 2.005, 8.532, 27.483], ["Ni", 1.996, 5.601, 27.377], ["Al", 4.061, 1.462, 27.435], ["Al", 4.061, 7.039, 27.435], ["Al", 4.057, 4.25, 27.222], ["Ni", 4.075, 2.865, 29.42], ["Ni", 4.073, 8.532, 29.408], ["Ni", 4.076, 5.636, 29.42], ["Al", 2.015, 1.421, 29.429], ["Al", 2.015, 7.08, 29.429], ["Al", 2.018, 4.25, 29.414], ["Ni", 2.062, -0.007, 14.366], ["Ni", 2.059, 2.682, 14.798], ["Ni", 2.058, 5.87, 14.808], ["Al", 0.003, 1.363, 14.44], ["Al", -0.004, 4.274, 14.751], ["Al", 0.003, 7.189, 14.447], ["Ni", 4.113, 8.555, 12.476], ["Ni", 0.005, 2.926, 12.583], ["Ni", 0.005, 5.629, 12.582], ["Al", 2.059, 1.487, 12.523], ["Al", 2.062, 4.276, 12.736], ["Al", 2.058, 7.064, 12.526], ["Ni", 2.048, -0.007, 10.551], ["Ni", 2.045, 2.891, 10.539], ["Ni", 2.046, 5.662, 10.539], ["Al", 4.105, 1.446, 10.531], ["Al", 4.103, 4.276, 10.545], ["Al", 4.105, 7.105, 10.53]]}, "run_times": ["r²SCAN relaxation of a bulk crystal, in our DFT code, 2 runs (2 to 6 atoms): 10 to 15 s each on 8 vCPUs (AMD EPYC).", "r²SCAN relaxation of the bulk crystals on their common plane lattice, in our DFT code (6 atoms): 115 s on 16 vCPUs (AMD EPYC).", "search for the stack's forms with the learned potentials PET-MAD-XS and PET-MAD, 2 runs (84 atoms): 278 to 340 s each on 16 vCPUs (AMD EPYC).", "r²SCAN relaxation of the stack, in our DFT code, 6 runs (82 to 84 atoms): 154 to 2,319 s each on 16 vCPUs (AMD EPYC, Intel Xeon).", "r²SCAN single point of a strained bulk crystal, in our DFT code (2 atoms): 55 s on 16 vCPUs (AMD EPYC).", "r²SCAN single point, in our DFT code, 4 runs (30 to 84 atoms): 386 to 3,244 s each on 16 vCPUs (AMD EPYC, Intel Xeon).", "r²SCAN relaxation of one of the parted halves, in our DFT code, 2 runs (30 to 54 atoms): 62 to 142 s each on 16 vCPUs (Intel Xeon).", "PBEsol relaxation of a bulk crystal, in our DFT code (2 atoms): 7 s on 16 vCPUs (AMD EPYC).", "PBEsol single point, in our DFT code, 3 runs (30 to 84 atoms): 175 to 1,408 s each on 16 vCPUs (AMD EPYC, Intel Xeon).", "RPBE relaxation of a bulk crystal, in our DFT code (2 atoms): 10 s on 16 vCPUs (AMD EPYC).", "RPBE single point, in our DFT code, 3 runs (30 to 84 atoms): 84 to 744 s each on 16 vCPUs (AMD EPYC, Intel Xeon).", "r²SCAN transmission in our DFT code, 2 runs (144 atoms): 473 to 571 s each on 32 vCPUs (AMD EPYC).", "PBEsol transmission in our DFT code (144 atoms): 497 s on 32 vCPUs (AMD EPYC).", "LAK transmission in our DFT code (144 atoms): 1,508 s on 32 vCPUs (Intel Xeon)."]}